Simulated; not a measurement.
{"formula": "C2H3AgN4", "space_group": "C2/c", "property": "large polarons", "method": {"name": "r²SCAN+rVV10, by Fröhlich's model and Feynman's solution of it, from the band masses, the Born charges and the vibrations at Γ, with the response to a field in r²SCAN", "program": "dft", "known_error": "In our tests on six simple semiconductors and halides, the electrons' coupling lay within 20% of the value that follows from measurements in five (listed by Devreese, arXiv:cond-mat/0004497) and was half of it in CuCl (whose measured phonon we took from memory), and holes, edges of d or f bands and compounds of Pb, Bi or Po weren't tested."}, "notes": ["Masses are in electron masses, at the polar phonons' energy from each band edge, and α is the Fröhlich coupling. The model leaves out short-range forces, which can trap a carrier whatever its α.", "Here k is in the reciprocal vectors of the cell that is given.", "The remaining notes are on the crystal's structure and ground state.", "Another structure of this formula may hold other molecules, as an isomer does, and then isn't a form of the same compound.", "The gap in r²SCAN+rVV10 is typically 20 to 30% too narrow, by our tests."], "caution": "Some of these results are doubtful; see the notes after them.", "structure": {"cell": {"a": 9.463, "b": 11.384, "c": 7.483, "beta": 96.68}, "sites": [["Ag", "8f", 0.1222, 0.1191, 0.1268], ["C", "8f", 0.0681, 0.3727, 0.5467], ["C", "8f", 0.1227, 0.2594, 0.6218], ["N", "8f", 0.0737, 0.1545, 0.565], ["N", "8f", 0.1475, 0.0759, 0.6723], ["N", "8f", 0.2249, 0.246, 0.7596], ["N", "8f", 0.2376, 0.1299, 0.7894], ["H", "8f", 0.0404, 0.3871, 0.9216], ["H", "8f", 0.0633, 0.3726, 0.4004], ["H", "8f", 0.1356, 0.4451, 0.6007]], "relaxed_in": "r²SCAN+rVV10", "starting_structure": "a measured one from the Crystallography Open Database"}, "values": {"electron_frohlich_coupling": 3.02, "electron_polaron_binding_meV": 59, "electron_polaron_mass_m_e": 3.4, "hole_frohlich_coupling": 5.33, "hole_polaron_binding_meV": 101, "hole_polaron_mass_m_e": null, "mean_longitudinal_polar_phonon_meV": 19}, "ground_state": {"method": "r²SCAN+rVV10", "program": "dft", "energy_above_hull_meV_per_atom": 287, "magnetic_order": "none"}, "notes_on_the_results": {"notes": ["ε∞ is 3.18 and ε₀ is 4.31, and 1/ε∞ − 1/ε₀, as a mean over directions, is 0.0837. The longitudinal polar modes that screen most lie between 9 and 29 meV. One mean stands for them only roughly.", "Electrons, at the zone-boundary point k = (0, 1, 0): the conductivity mass is 1.7, and α uses ⟨√m⟩² = 1.7. Summed over the polar modes, α is 3.02, and with a mean phonon of 19 meV the length √(ħ/2mω) is 10.9 Å. The polaron is bound by 59.3 meV, and its mass is 3.4.", "Holes, at the zone-boundary point k = (0, 1, 0): the conductivity mass is 2.6, and α uses ⟨√m⟩² = 3.7. Summed over the polar modes, α is 5.33, and with a mean phonon of 18 meV the length √(ħ/2mω) is 7.7 Å. The polaron is bound by 101 meV, and its mass is 34. With the band's anisotropy, the coupling is taken to add to the polaron's mass as α = 6.90 would in a round band. By direction and band, the masses run from about 1.2 to 33 or more, so one mass stands for them only roughly. The polaron's mass counts as no value, since at so strong a coupling it rises steeply with any error in α, and the carrier may trap itself.", "The remaining notes are on the crystal's structure and ground state.", "The crystal's strongest bonds, judged by their lengths, formed layers before its relaxation, and now form a three-dimensional network.", "Another structure of this formula, in space group C2/c too but with its atoms arranged differently, lies 73 meV per atom below the crystal."]}, "run_times": {"this_property": ["r²SCAN+rVV10 finite-difference Γ-point phonons with their ground state (40 atoms, 3×3×3 k-mesh): 3.0 min on 16 vCPUs (AMD EPYC).", "r²SCAN DFPT permittivity and Born charges with their ground state (40 atoms, 3×3×3 k-mesh, further k-points of its own for the field's response): 12 s on 16 vCPUs (AMD EPYC).", "r²SCAN+rVV10 single point with band energies, 3 runs (40 atoms, 3×3×3 k-mesh): from 6 s (bands at 30 k-points) to 11 s (bands at 105 k-points) on 16 vCPUs (AMD EPYC), summing to 23 s.", "Together these used 58 vCPU-minutes."]}}